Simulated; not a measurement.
{"formula": "LaY5Mg4", "space_group": "P4/mmm", "property": "magnetic moments under pressure", "method": {"name": "r²SCAN, from cells of slightly less and more volume with the shape and atoms relaxed, at 0 K", "program": "dft", "known_error": "In our tests of r²SCAN on three strongly magnetic metals, the net moment's fall with pressure was within 12% of the measured one in two of them, but three times too small in YFe₂, and in 29 crystals whose d ln m/d ln V was 1 or more, another meta-GGA found no magnetic order in half, and typically differed by a factor of two in the rest."}, "caution": "The crystal's structure or ground state is in some doubt; see the notes after the results.", "structure": {"cell": {"a": 3.785, "c": 20.504}, "sites": [["La", "1a", 0, 0, 0], ["Y", "1d", 0.5, 0.5, 0.5], ["Y", "2h", 0.5, 0.5, 0.1229], ["Y", "2h", 0.5, 0.5, 0.3109], ["Mg", "2g", 0, 0, 0.2171], ["Mg", "2g", 0, 0, 0.4051]], "relaxed_in": "r²SCAN", "starting_structure": "a calculated one from the Alexandria database"}, "values": {"log_moment_slope_with_log_volume": 2.49, "hydrostatic_bulk_modulus_GPa": 38.4}, "ground_state": {"method": "r²SCAN", "program": "dft", "energy_above_hull_meV_per_atom": 18, "magnetic_order": "ferrimagnetic", "kind_of_order_is_decided_in_this_method": false}, "notes_on_the_results": {"notes": ["With 2% less and more volume (steps of 0.02 in ln V), and the shape and atoms relaxed, in the same magnetic order, the pressure changes by +0.79 and −0.74 GPa, which is a bulk modulus of 38.4 GPa. Each 1% of volume changes a by 0.28% and c by 0.43%.", "The integral of the spin density's size, which is 0.16 μB per atom, changes by −5.11% when squeezed and by +4.85% when stretched, so d ln m/d ln V is 2.49. The net moment changes by −0.073 and +0.069 μB per formula unit.", "The remaining notes are on the crystal's structure and ground state.", "The magnetic order is undecided, since the lowest states are too close to rank with confidence. DFT often gives a metal weak moments that the real one lacks, so this one's may not be real."]}, "run_times": {"this_property": ["r²SCAN relaxation in a fixed cell, 5 runs (10 atoms, 324 k-points, spin-polarised): from 29 s (1 step) to 2.3 min (3 steps) on 16 vCPUs (AMD EPYC), summing to 5.6 min."]}}